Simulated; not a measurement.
{"formula": "C8H15N5O8", "space_group": "P-1", "property": "orbital make-up of the electronic states", "method": {"name": "r²SCAN+rVV10, with Löwdin's projections of the states", "program": "our DFT code", "known_error": "In our tests on 61 crystals, our DFT code and VASP agreed within 0.05 eV on a centre and 1 point on a share nine times in ten, but another choice of orbitals often changes a share by 10 to 60% of itself, and typically moves a centre by 0.1 eV, or by 0.3 for an early metal's d and 0.7 for a metal's p."}, "notes": ["Our DFT code projects the states on free atoms' orbitals, made orthogonal by Löwdin's method, and our own script averages over energy, so counts and shares are approximate.", "A shell's centre is the mean energy of the middle 80% of its filled states, over all its element's atoms, and its marks are the means around their 10% and 90% points. Its count includes its share of the bonds, so a formally empty shell has one too.", "Energies are from the valence-band top, and states are counted down to −12 eV. A shell may have gaps between its marks, so its centre is a mean and needn't be a level. Weight in a distant band can pull a mark far out, and the centre too.", "The shares of the highest filled and the lowest empty state are means over any states that are degenerate with them. Those within 0.3 eV can differ, since a flatter band nearby can outweigh that state.", "The rest of the states lies in shells that aren't named, such as most elements' outer s, or in no orbital, as between the atoms.", "The remaining notes are on the crystal's structure and ground state.", "In a crystal of molecules, the gap in r²SCAN+rVV10 was typically 35 to 45% narrower than by G₀W₀ in our tests."], "caution": "Some of these results are doubtful; see the notes after them.", "values": {"filled_shells": {"C 2p": {"electrons_per_atom": 2.2, "centre_eV": -5.79, "lower_mark_eV": -10.3, "upper_mark_eV": -2.9}, "H 1s": {"electrons_per_atom": 0.5, "centre_eV": -6.78, "lower_mark_eV": -10.3, "upper_mark_eV": -3.2}, "O 2p": {"electrons_per_atom": 4.7, "centre_eV": -3.19, "lower_mark_eV": -7.3, "upper_mark_eV": -0.4}, "N 2p": {"electrons_per_atom": 4.0, "centre_eV": -5.69, "lower_mark_eV": -9.6, "upper_mark_eV": -0.8}}, "shares_within_0.3_eV_of_the_valence_band_top_percent": {"O 2p": 81, "C 2p": 6, "N 2p": 6, "H 1s": 1, "the rest": 6}, "shares_within_0.3_eV_of_the_conduction_band_bottom_percent": {"C 2p": 45, "O 2p": 30, "N 2p": 18, "H 1s": 2, "the rest": 5}, "shares_of_the_highest_filled_state_percent": {"O 2p": 81, "C 2p": 7, "N 2p": 6, "H 1s": 1, "the rest": 6}, "shares_of_the_lowest_empty_state_percent": {"C 2p": 42, "O 2p": 28, "N 2p": 20, "H 1s": 2, "the rest": 9}}, "structure": {"cell": {"a": 5.063, "b": 10.043, "c": 12.134, "alpha": 98.04, "beta": 97.2, "gamma": 100.46}, "sites": [["C", "2i", 0.0741, 0.0871, 0.2354], ["C", "2i", 0.0949, 0.7217, 0.1157], ["C", "2i", 0.0989, 0.4148, 0.2741], ["C", "2i", 0.0942, 0.8149, 0.4293], ["C", "2i", 0.2024, 0.7919, 0.2378], ["C", "2i", 0.3134, 0.1421, 0.1764], ["C", "2i", 0.3658, 0.8165, 0.4983], ["C", "2i", 0.3685, 0.4928, 0.2459], ["H", "2i", 0.0691, 0.2358, 0.5314], ["H", "2i", 0.1188, 0.3274, 0.7139], ["H", "2i", 0.0747, 0.9217, 0.4298], ["H", "2i", 0.1264, 0.018, 0.9175], ["H", "2i", 0.1802, 0.7259, 0.9577], ["H", "2i", 0.2352, 0.6364, 0.5622], ["H", "2i", 0.2464, 0.4292, 0.0756], ["H", "2i", 0.2967, 0.0401, 0.801], ["H", "2i", 0.3209, 0.731, 0.7829], ["H", "2i", 0.403, 0.6121, 0.451], ["H", "2i", 0.4067, 0.8426, 0.0626], ["H", "2i", 0.3839, 0.8836, 0.5787], ["H", "2i", 0.4273, 0.4682, 0.8817], ["H", "2i", 0.4291, 0.3105, 0.422], ["H", "2i", 0.4669, 0.146, 0.5448], ["O", "2i", 0.0687, 0.656, 0.8092], ["O", "2i", 0.073, 0.4266, 0.375], ["O", "2i", 0.0832, 0.121, 0.3373], ["O", "2i", 0.1145, 0.3684, 0.9084], ["O", "2i", 0.3132, 0.11, 0.0755], ["O", "2i", 0.4077, 0.8847, 0.2606], ["O", "2i", 0.454, 0.4391, 0.6766], ["O", "2i", 0.4933, 0.7761, 0.7517], ["N", "2i", 0.0538, 0.7462, 0.3127], ["N", "2i", 0.1307, 0.9985, 0.8336], ["N", "2i", 0.2415, 0.7664, 0.0406], ["N", "2i", 0.394, 0.6785, 0.5233], ["N", "2i", 0.3959, 0.4818, 0.1383]], "relaxed_in": "r²SCAN+rVV10", "starting_structure": "a measured one from the Crystallography Open Database"}, "ground_state": {"method": "r²SCAN+rVV10", "program": "our DFT code", "energy_above_hull_meV_per_atom": 106, "magnetic_order": "none"}, "notes_on_the_results": {"notes": ["What a shell has below the lowest energy that is counted, as in the 2s bands of N, O and F, is left out, so its count can be short. That limit may run through a band here, so the marks and centres of C 2p and H 1s may depend on it."]}, "run_times": {"this_property": ["Our DFT code, r²SCAN+rVV10 single point with density of states (72 atoms, 45 k-points, 330-point k-mesh for the density of states): 3.4 min on 16 vCPUs (Intel Xeon)."]}}